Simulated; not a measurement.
{"formula": "Ba2ZnIrO6", "space_group": "Fm-3m", "property": "infrared spectrum", "method": {"name": "r²SCAN, from the harmonic vibrations at Γ and the Born charges, with those charges from Berry phases, and with the electronic permittivity in HSE06", "program": "dft", "known_error": "In our tests of r²SCAN on 200 measured infrared and Raman lines of 41 crystals, half of the frequencies were within 1.6% and nine in ten within 7%, soft ones worst, but no intensity was compared with a measurement; none of those tests was on a magnet."}, "notes": ["In our tests HSE06's electronic permittivity was 5% below the measured one in MnO, and 7 to 25% below PBEsol+U's in four oxides.", "By symmetry, the optical modes are A1g + Eg + 2T2g, seen in Raman spectra alone; 4T1u, seen in infrared spectra alone; and T1g + T2u, seen in neither.", "Only a few kinds of bond are examined in naming a mode's motion, so it may also stretch others.", "The magnetic order has less symmetry than the atoms, and the modes are averaged over its domains, so any splitting that it causes is left out.", "The lines are at their harmonic, transverse frequencies. Stability away from Γ wasn't calculated. Intensities are areas, averaged over directions and for a mole of the formula as it's written. A relative one has the largest as 100, and is null where symmetry forbids the line. Only the main shares of the kinetic energy are given.", "The values leave out spin–orbit coupling.", "The remaining notes are on the crystal's structure and ground state.", "The magnetic orders were compared without spin–orbit coupling, which is strong on Ir, and can change which is lowest.", "r²SCAN can choose the wrong magnetic order, or give one to a crystal that really has none."], "caution": "The crystal's structure or ground state is in some doubt; see the notes after the results.", "values": {"infrared_active_lines": 4, "strongest_line_cm-1": 572, "its_intensity_km_per_mol": 4589, "total_intensity_km_per_mol": 10021, "highest_polar_longitudinal_frequency_cm-1": 690, "lines": [{"frequency_cm-1": 121, "symmetry": "T2g", "relative_intensity": null, "raman_active": true, "kinetic_energy": "Ba 100%"}, {"frequency_cm-1": 129, "symmetry": "T1g", "relative_intensity": null, "raman_active": false, "kinetic_energy": "O 100%"}, {"frequency_cm-1": 130, "symmetry": "T1u", "relative_intensity": 8, "raman_active": false, "kinetic_energy": "Ba 56%, Ir 26%"}, {"frequency_cm-1": 156, "symmetry": "T1u", "relative_intensity": 51, "raman_active": false, "kinetic_energy": "Zn 77%, O 15%"}, {"frequency_cm-1": 269, "symmetry": "T2u", "relative_intensity": null, "raman_active": false, "kinetic_energy": "O 100%"}, {"frequency_cm-1": 326, "symmetry": "T1u", "relative_intensity": 59, "raman_active": false, "kinetic_energy": "O 68%, Ir 29%"}, {"frequency_cm-1": 370, "symmetry": "T2g", "relative_intensity": null, "raman_active": true, "kinetic_energy": "O 100%"}, {"frequency_cm-1": 503, "symmetry": "Eg", "relative_intensity": null, "raman_active": true, "kinetic_energy": "O 100%", "motion": "stretches Ir–O"}, {"frequency_cm-1": 572, "symmetry": "T1u", "relative_intensity": 100, "raman_active": false, "kinetic_energy": "O 92%", "motion": "stretches Ir–O"}, {"frequency_cm-1": 731, "symmetry": "A1g", "relative_intensity": null, "raman_active": true, "kinetic_energy": "O 100%", "motion": "stretches Ir–O"}]}, "structure": {"cell": {"a": 8.096}, "sites": [["Ba", "8c", 0.25, 0.25, 0.25], ["Zn", "4a", 0, 0, 0], ["Ir", "4b", 0.5, 0.5, 0.5], ["O", "24e", 0.2602, 0, 0]], "relaxed_in": "r²SCAN", "starting_structure": "a calculated one from the Alexandria database"}, "ground_state": {"method": "r²SCAN", "program": "dft", "energy_above_hull_meV_per_atom": 0, "magnetic_order": "antiferromagnetic"}, "notes_on_the_results": {"notes": ["The Born charges, as means over directions and each element's atoms, are 2.78 for Ba, 3.78 for Zn, 6.03 for Ir and −2.56 for O. A line's dipole needn't follow from the mean Born charges, since their principal values run from −4.11 to −1.79 for O. A flat surface's strongest phonon polariton, at which the permittivity is −1, lies at 670 cm⁻¹.", "The remaining notes are on the crystal's structure and ground state.", "Without a U, the gap in r²SCAN of a compound with moments on an open d shell can be several times too narrow."]}, "run_times": {"this_property": ["r²SCAN finite-difference Γ-point phonons with their ground state (20 atoms, 150 k-points, spin-polarised): 3.7 min on 16 vCPUs (Intel Xeon).", "r²SCAN single point with Berry-phase polarisation, 13 runs (20 atoms, 245 k-points, spin-polarised): 9 s to 1.7 min each on 16 vCPUs, summing to 5.5 min.", "HSE06 single point (20 atoms, 36 k-points, spin-polarised): 32 s on 16 vCPUs (Intel Xeon).", "HSE06 DFPT permittivity and Born charges with their ground state (20 atoms, 36 k-points, further k-points of its own for the field's response, spin-polarised): 6.0 min on 32 vCPUs (Intel Xeon).", "Together these used 5.8 vCPU-hours."]}}